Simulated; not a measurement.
{"formula": "Pd3Cu2Zn", "space_group": "P-3m1", "property": "relaxed structure and formation energy", "method": {"name": "r²SCAN", "program": "dft", "known_error": "On alloys and other crystals with few anions or none in our tests, it missed measured formation enthalpies by 0.05 eV per atom and volumes by 1.5% on average. Its competing phases and elements may have used one too. Put on one zero, their energies agreed within 0.13 meV per atom in nine of ten, but about one magnetic run in fifty ended in another state."}, "notes": ["A learned potential took the relaxation's first steps, and DFT finished it. No distortion of lower symmetry was looked for, except any that an order of spins or orbitals brings, so the crystal may be unstable against one.", "The hull is built from a list of measured and predicted phases of these elements, in the same method. Most of those were relaxed by a learned potential and then loosely by DFT, which in a few left the potential's cell as it was.", "In our tests the cohesive energies of 22 transition metals missed by 0.4 eV per atom on average, and a compound carries its elements' errors in proportion.", "The states at the Fermi level are averaged over about 0.1 eV.", "A label such as Pd1 counts that element's sites, in the structure's order.", "The formation energy is relative to fcc Pd (ferromagnetic in r²SCAN, unlike the real metal; the moments lower it by about 10 meV per atom), fcc Cu and hcp Zn."], "caution": "Some of these results are doubtful; see the notes after them.", "structure": {"cell": {"a": 4.233, "c": 5.184}, "sites": [["Pd", "1a", 0, 0, 0], ["Pd", "2d", "1/3", "2/3", 0.3362], ["Cu", "2d", "1/3", "2/3", 0.8399], ["Zn", "1b", 0, 0, 0.5]], "relaxed_in": "r²SCAN", "before_relaxation": {"source": "a guess, made by putting other elements into another crystal's structure, and relaxing or resizing it with learned potentials", "space_group": "P-3m1", "cell": {"a": 4.233, "c": 5.183}, "sites": [["Pd", "1a", 0, 0, 0], ["Pd", "2d", "1/3", "2/3", 0.3384], ["Cu", "2d", "1/3", "2/3", 0.8415], ["Zn", "1b", 0, 0, 0.5]]}}, "values": {"formation_energy_eV_per_atom": -0.336, "energy_above_hull_meV_per_atom": 0, "cohesive_energy_eV_per_atom": 3.93, "band_gap_eV": 0.0, "states_at_fermi_level_per_eV_per_atom": 0.2, "unenhanced_sommerfeld_coefficient_mJ_per_K2_per_mol_of_atoms": 0.47, "density_g_per_cm3": 10.56, "volume_Å3_per_atom": 13.41, "magnetic_order": "none", "dimensions_of_bonding": 3, "is_polar": false, "nearest_neighbours_Å": {"Pd–Cu": 2.57, "Pd–Zn": 2.59}, "neighbours": {"Pd1": "6 Cu at 2.58 Å, 2 Zn at 2.59 Å and 6 Pd at 3.00 Å", "Pd2": "5 Cu (1 at 2.57 and 4 at 2.61 Å), 3 Zn at 2.59 Å and 6 Pd (3 at 2.98 and 3 at 3.00 Å)", "Cu": "8 Pd (1 at 2.57, 3 at 2.58 and 4 at 2.61 Å), 3 Cu at 2.95 Å and 3 Zn at 3.01 Å", "Zn": "8 Pd at 2.59 Å and 6 Cu at 3.01 Å"}, "lowest_mixture_of_other_formulas": [{"formula": "Pd4Cu3Zn", "space_group": "I4/mmm", "share_of_atoms": 0.667, "formation_energy_eV_per_atom": -0.286, "structure_is_from": "Alexandria"}, {"formula": "Pd2CuZn", "space_group": "Fm-3m", "share_of_atoms": 0.333, "formation_energy_eV_per_atom": -0.421, "structure_is_from": "the Materials Project"}], "energy_above_that_mixture_meV_per_atom": -5}, "notes_on_the_results": {"notes": ["Learned potentials relaxed some other structures of this formula and put them higher, and DFT didn't calculate them, so one may still be lower. The nearest is in space group Cmmm, and is estimated to lie about 10 meV per atom higher.", "The relaxed crystal is itself among the listed phases, one built by analogy with a form of MgPd₃Cu₂.", "No lower state came from starting with parallel spins.", "Its electrons could fill whole bands, but these overlap the next by at least 1.95 eV."]}, "run_times": {"relaxation_and_ground_state": ["The learned potential PET-MAD, first guess at the structure, which DFT may not use (6 atoms): 12 s on 4 vCPUs (AMD EPYC).", "r²SCAN single point, 5 runs (6 atoms): from 8 s (525 k-points, light settings) to 14 s (1,152 k-points) on 4 vCPUs (AMD EPYC), summing to 53 s.", "r²SCAN relaxation (6 atoms, 525 k-points, 5 steps): 18 s on 4 vCPUs (AMD EPYC).", "r²SCAN relaxation (6 atoms, 1,152 k-points, 5 steps): 9 s on 16 vCPUs (AMD EPYC).", "r²SCAN single point with band energies (6 atoms, 486 k-points, bands at 330 k-points): 19 s on 4 vCPUs (AMD EPYC).", "Together these used 9.2 vCPU-minutes."]}}